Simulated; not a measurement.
{"formula": "Sb2Te", "space_group": "P-3m1", "property": "dilute substitutional solute", "of": {"solute": "Ru"}, "method": {"name": "r²SCAN+rVV10 supercell, relaxed in a fixed cell and corrected for its strain", "program": "dft", "known_error": "In pure non-magnetic metals, plain r²SCAN missed 22 measured heats of solution by 0.13 eV on average and up to 0.5, 32 changes of volume by 0.6 Å³ and up to 3.8, with transition metals' the worst, and 18 bindings with a vacancy by 0.07 eV and up to 0.2, and all three heats at saturation were 0.3 to 0.7 eV too high; no compound was checked."}, "notes": ["One atom of Ru took the place of one of Sb or Te in a supercell of 63 atoms that repeats every 11.4 Å, and the atoms were relaxed in the fixed cell. Each of five unlike sites was calculated.", "An element's sites are numbered in the order in which the structure lists them.", "The values leave out spin–orbit coupling."], "caution": "Some of these results are doubtful; see the notes after them.", "structure": {"cell": {"a": 4.31, "c": 17.787}, "sites": [["Sb", "2c", 0, 0, 0.3489], ["Sb", "2d", "1/3", "2/3", 0.11], ["Sb", "2d", "1/3", "2/3", 0.4343], ["Te", "1a", 0, 0, 0], ["Te", "2d", "1/3", "2/3", 0.7948]], "relaxed_in": "r²SCAN+rVV10", "starting_structure": "a calculated one from the Materials Project"}, "values": {"replaces": "Sb", "site": ["Sb", "2d", "1/3", "2/3", 0.11], "heat_of_solution_from_its_element_eV": 0.14, "chemical_potential_of_the_replaced_atom_for_that_heat_from_its_element_eV": 0.0, "heat_of_solution_at_saturation_eV": 1.15, "change_of_volume_Å3_per_solute_atom": -21.2}, "ground_state": {"method": "r²SCAN+rVV10", "program": "dft", "energy_above_hull_meV_per_atom": 6, "magnetic_order": "none"}, "notes_on_the_results": {"notes": ["Its heat of solution on Sb2 is 0.14 eV, counted from hcp Ru (space group P6_3/mmc). That is for the growth of the host that favours the solute most, with a chemical potential, counted from the element at 0 K, of 0.00 eV for Sb, in equilibrium with elemental Sb. The heat would be 0.92 eV on Te2, 1.21 eV on Te1, 1.23 eV on Sb1 and 1.37 eV on Sb3, in the growth that favours each. At saturation the heat on Sb2 is 1.15 eV, with chemical potentials, counted from the elements at 0 K, of −1.01 eV for Ru and 0.00 eV for Sb, in equilibrium with elemental Sb, solid Sb₈Te₉ and solid RuSb₂Te from our own calculations. That heat depends on how stable solid RuSb₂Te really is, for which only a predicted structure was used. The higher the heat at saturation, the less dissolves.", "With the Ru on Sb2, relaxing moves the nearest atoms: 6 Te by 0.37 Å inwards on average. The Ru ends 0.13 Å off the site, and as nearest neighbours has 6 Te at 2.68 to 2.74 Å. By the cell's stress and the host's bulk modulus, each atom of Ru would shrink the crystal by 21.2 Å³, or 67% of a mean atom's volume. For the fixed cell's strain, 0.03 eV has been taken off its energy there. For a large misfit, larger cells changed the heats by up to 0.2 eV in our three tests, and may change them by more. The solute is set against the supercell relaxed without it, which lies 0.02 eV above the undistorted crystal. The Ru has next to no moment.", "On Te2 the Ru would change the volume by −32.8 Å³, ends 0.53 Å off the site, and has 6 Sb at 2.60 to 2.89 Å. On Sb1 it would change the volume by −26.9 Å³, ends 0.53 Å off the site, and has 3 Sb at 2.66 Å and 3 Te at 2.81 Å. On Sb3 it would change the volume by −30.7 Å³, and has 6 Sb at 2.62 to 2.89 Å.", "With the Ru on Te1, a check fails. It seems to shift the Fermi level of so small a supercell, which can make its energy far too high. That bears only on a much dearer site's figure.", "No site between the atoms was calculated. Each cell was relaxed again after the Ru had been pushed 0.3 Å off its place, so that no symmetry could hold it. That gained no more than 0.02 eV. A lower form may still have been missed. Zero-point motion and the entropy of vibrations are left out.", "Only the neutral solute was calculated. The host's bands only touch or overlap slightly, so the real crystal may have a gap, and a charged solute may then cost less.", "The remaining notes are on the crystal's structure and ground state.", "The ground state's bands, in r²SCAN+rVV10, touch or overlap only slightly, and that functional can close a real gap."]}, "run_times": {"this_property": ["Choice of a supercell: 4 s on 16 vCPUs (Intel Xeon).", "r²SCAN+rVV10 single point, 3 runs (9 atoms, 168 k-points): 12 to 13 s each on 4 vCPUs (AMD EPYC), summing to 38 s.", "r²SCAN+rVV10 single point, 15 runs (63 atoms): from 39 s (9 k-points, spin-polarised) to 89 s (24 k-points) on 16 vCPUs (AMD EPYC), summing to 16 min.", "r²SCAN+rVV10 relaxation in a fixed cell, 15 runs (63 atoms, 9 k-points): from 42 s (6 steps) to 2.1 min (7 steps) on 16 vCPUs (AMD EPYC), summing to 22 min.", "Together these used 10 vCPU-hours.", "Its runs, timed or not, include those on the perfect crystal, but not any shared ones behind its elements' energies and its competing phases."]}}